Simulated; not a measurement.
{"formula": "C3H5NO3", "space_group": "P2_1/c", "property": "spin–orbit splittings at the band edges", "method": {"name": "r²SCAN with spin–orbit coupling", "program": "dft", "known_error": "In our tests on 11 semiconductors with no atom heavier than tellurium, r²SCAN's split-off energies were typically 5% under the measured ones (in Carrier and Wei, arXiv:cond-mat/0403409), while its gaps are usually too narrow, and its spin splittings have had only one test against measurement (Sakano et al., arXiv:1205.3005)."}, "notes": ["The bands, and so the gap, were made self-consistent with spin–orbit coupling, with no atom moved.", "The crystal has an inversion, which with time reversal keeps every level twofold, so no band's spins are split.", "Coordinates of k are in the reciprocal axes of the conventional cell.", "The remaining notes are on the crystal's structure and ground state.", "In a crystal of molecules, the gap in r²SCAN+rVV10 was typically 35 to 45% narrower than by G₀W₀ in our tests."], "values": {"r²SCAN_gap_without_the_coupling_eV": 5.17, "r²SCAN_gap_with_the_coupling_eV": 5.17, "valence_top_at": "near k = (0.06, 0.02, 0.23)", "conduction_bottom_at": "Γ", "valence_spin_splitting_meV": 0, "valence_spin_splitting_coefficient_α_eV_Å": 0, "conduction_spin_splitting_meV": 0, "conduction_spin_splitting_coefficient_α_eV_Å": 0}, "structure": {"cell": {"a": 7.383, "b": 9.012, "c": 6.835, "beta": 116.94}, "sites": [["C", "4e", 0.0566, 0.1336, 0.1822], ["C", "4e", 0.161, 0.6644, 0.3728], ["C", "4e", 0.4128, 0.5831, 0.2647], ["H", "4e", 0.1546, 0.0322, 0.6957], ["H", "4e", 0.1753, 0.7215, 0.8284], ["H", "4e", 0.25, 0.6563, 0.5515], ["H", "4e", 0.2816, 0.213, 0.1401], ["H", "4e", 0.4582, 0.4984, 0.1804], ["O", "4e", 0.1352, 0.2406, 0.1138], ["O", "4e", 0.1468, 0.0211, 0.2739], ["O", "4e", 0.4804, 0.1939, 0.1463], ["N", "4e", 0.2358, 0.561, 0.2651]], "relaxed_in": "r²SCAN+rVV10", "starting_structure": "a measured one from the Crystallography Open Database"}, "ground_state": {"method": "r²SCAN+rVV10", "program": "dft", "energy_above_hull_meV_per_atom": 153, "magnetic_order": "none"}, "notes_on_the_results": {"notes": ["Without the coupling, neither edge is a threefold level that lies clear of the other bands, so no split-off energy is given.", "The remaining notes are on the crystal's structure and ground state.", "Its volume ends 7% smaller than in the measured structure from which it began. The calculation leaves out thermal and zero-point expansion."]}, "run_times": {"this_property": ["r²SCAN single point (48 atoms, 24 k-points): 14 s on 4 vCPUs (AMD EPYC).", "r²SCAN single point (48 atoms, 90 k-points): 10 s on 16 vCPUs (AMD EPYC).", "r²SCAN single point with band energies, 3 runs (48 atoms, 24 k-points): from 7 s (bands at 10 k-points) to 14 s (bands at 71 k-points) on 16 vCPUs (AMD EPYC), summing to 31 s.", "r²SCAN+SOC single point with band energies (48 atoms, 24 k-points, with a search for the band edges over many further k-points): 15 s on 16 vCPUs (AMD EPYC).", "Together these used 16 vCPU-minutes."]}}